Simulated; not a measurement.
{"formula": "KHg2PdF8", "space_group": "P-1", "property": "refractive index and optical absorption", "method": {"name": "r²SCAN by independent particles, moved to HSE06's gap, without excitons, local fields, phonons or spin–orbit coupling", "program": "dft", "known_error": "We have no test on magnets, and in our tests on 54 other crystals with direct gaps over 1.2 eV, it missed the refractive index measured below the gap by 3% on average."}, "notes": ["In a magnet one shift for all transitions is crude, and those within an ion's own shell, which colour many such crystals, are missing. If p, d or f levels of Hg form a band edge, spin–orbit coupling mixes them, which can brighten a weak or forbidden transition, though not one that parity forbids, and can shrink the spread between polarisations.", "Spin–orbit coupling, which is left out, may change the gap and this spectrum.", "The onsets share the error of HSE06's gap. In our one test on a magnet of a 4d or 5d metal HSE06's gap was about 2 eV wider than the measured one, and in 44 magnetic insulators of 3d metals it missed by 0.7 eV on average.", "The remaining notes are on the crystal's structure and ground state.", "r²SCAN can choose the wrong magnetic order, or give one to a crystal that really has none."], "caution": "Some of these results are doubtful; see the notes after them.", "structure": {"cell": {"a": 4.594, "b": 5.461, "c": 7.455, "alpha": 95.16, "beta": 89.78, "gamma": 93.83}, "sites": [["K", "1a", 0, 0, 0], ["Hg", "2i", 0.4715, 0.4869, 0.7423], ["Pd", "1b", 0, 0, 0.5], ["F", "2i", 0.0725, 0.7611, 0.2917], ["F", "2i", 0.069, 0.7671, 0.6774], ["F", "2i", 0.4156, 0.2357, 0.5165], ["F", "2i", 0.4977, 0.2622, 0.0352]], "relaxed_in": "r²SCAN", "starting_structure": "a calculated one from the Alexandria database"}, "values": {"refractive_index_at_long_wavelengths": 1.69, "electronic_permittivity": 2.87, "refractive_index_at_589_nm": 1.73, "refractive_index_at_589_nm_by_polarisation": {"at 11° from a": 1.65, "at 42° from b": 1.74, "at 48° from b": 1.8}, "birefringence_at_long_wavelengths": 0.147, "birefringence_at_589_nm": 0.155, "abbe_number": 25, "onset_of_direct_absorption_at_1_per_μm_eV": 3.34, "onset_above_band_gap_eV": 0.06, "onset_of_direct_absorption_at_10_per_μm_eV": 4.69, "direct_absorption_at_589_nm_per_μm": 0, "efficiency_of_an_ideal_solar_cell_0.5_μm_thick_by_direct_absorption_percent": 1.1}, "ground_state": {"method": "r²SCAN", "program": "dft", "energy_above_hull_meV_per_atom": 59, "magnetic_order": "antiferromagnetic"}, "notes_on_the_results": {"notes": ["Every transition is moved up by 1.64 eV, which makes the least direct gap 3.34 eV, as in HSE06. The band gap in HSE06 is 3.28 eV, and without phonons nothing is absorbed between the two.", "The transition across r²SCAN's least direct gap is forbidden or nearly so: its Kane energy 2|p|²/m is under 0.01 eV. The first transition at that point whose mean Kane energy is 1 eV or more lies 3.01 eV higher.", "Some polarisation reaches 1 per μm at 3.34 eV, but from 3.56 to 3.72 eV none does, and only at 4.45 eV do they all. The first polarisation lies at 40° from b and the last at 36° from c, 85° apart. In between, the strongest absorption falls back to 0.00 per μm, at 3.65 eV.", "Up to 10 eV, the mean ε₂, smoothed by 0.1 eV, has peaks of 0.82 at 4.8 eV, 1.7 at 5.5 eV and 3.3 at 7.2 eV.", "A weaker band lies below the main absorption, and the onset at 1 per μm may be either's.", "The remaining notes are on the crystal's structure and ground state.", "Without a U, the gap in r²SCAN of a compound with moments on an open d shell can be several times too narrow."]}, "run_times": {"this_property": ["HSE06 single point with band energies (24 atoms, 20 k-points, bands at 7 k-points, spin-polarised): 34 s on 16 vCPUs (AMD EPYC).", "r²SCAN single point with independent-particle optics (24 atoms, 120 k-points, 60-point k-mesh for the optics, 210 bands, k·p interpolation between the k-points, spin-polarised): 61 s on 16 vCPUs (AMD EPYC).", "r²SCAN single point with independent-particle optics (24 atoms, 120 k-points, 1 k-point for the optics, 46 empty bands, spin-polarised): 28 s on 16 vCPUs (AMD EPYC).", "Together these used 33 vCPU-minutes."]}}